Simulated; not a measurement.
{"formula": "NiCo2AsO6", "space_group": "R3", "property": "relaxed structure and formation energy", "method": {"name": "r²SCAN+U (U = 2.4 eV on Ni and 2.3 eV on Co)", "program": "dft", "known_error": "On oxides and halides with a U in our tests, it missed measured formation enthalpies by 0.03 eV per atom and volumes by 1% on average. Its competing phases and elements may have used any of our builds. Put on one zero, their energies agreed within 0.13 meV per atom in nine of ten, but about one magnetic run in fifty ended in another state."}, "notes": ["A learned potential took the relaxation's first steps, and DFT finished it. No distortion of lower symmetry was looked for, except any that an order of spins or orbitals brings, so the crystal may be unstable against one.", "The hull is built from a list of measured and predicted phases of these elements, in the same method. Most of those were relaxed by a learned potential and then loosely by DFT, which in a few left the potential's cell as it was.", "The energies of the metals with a U, and of O₂, F₂ and Cl₂, each have a shift that is fitted to measured formation enthalpies.", "A label such as Co1 counts that element's sites, in the structure's order.", "The formation energy is relative to Ni's fitted energy, Co's fitted energy, black As (not its usual form) and O₂'s fitted energy.", "Our list of phases has no other structure of this formula, so none was compared.", "Its gap is called direct or indirect in the zone of the magnetic cell, which is twice as large as the crystal's primitive cell and folds its bands.", "In our tests on oxides, the gap in r²SCAN with a U missed measured ones by 0.5 eV on average, and was about as often too wide as too narrow.", "r²SCAN+U can choose the wrong magnetic order, or give one to a crystal that really has none."], "caution": "Some of these results are doubtful; see the notes after them.", "structure": {"cell": {"a": 4.903, "c": 13.697}, "sites": [["Ni", "3a", 0, 0, 0], ["Co", "3a", 0, 0, 0.1985], ["Co", "3a", 0, 0, 0.721], ["As", "3a", 0, 0, 0.5173], ["O", "9b", 0.006, 0.375, 0.7815], ["O", "9b", 0.0401, 0.6813, 0.2666]], "relaxed_in": "r²SCAN+U (U = 2.4 eV on Ni and 2.3 eV on Co)", "before_relaxation": {"source": "a calculated one from the Alexandria database", "space_group": "R3", "cell": {"a": 4.958, "c": 13.815}, "sites": [["Ni", "3a", 0, 0, 0], ["Co", "3a", 0, 0, 0.199], ["Co", "3a", 0, 0, 0.7202], ["As", "3a", 0, 0, 0.5169], ["O", "9b", 0.0092, 0.3744, 0.7811], ["O", "9b", 0.041, 0.683, 0.2673]]}}, "values": {"formation_energy_eV_per_atom": -1.341, "energy_above_hull_meV_per_atom": 41, "band_gap_eV": 2.84, "gap_is_direct": false, "least_direct_gap_eV": 2.85, "density_g_per_cm3": 6.07, "volume_Å3_per_atom": 9.5, "magnetic_order": "antiferromagnetic", "kind_of_order_is_decided_in_this_method": true, "net_moment_μB_per_formula_unit": 0.0, "dimensions_of_bonding": 3, "is_polar": true, "nearest_neighbours_Å": {"As–O": 1.84, "Co–O": 1.91, "Ni–O": 1.99}, "neighbours": {"Ni": "6 O (3 at 1.99 and 3 at 2.19 Å) [NiO₆ octahedron, angles 74 to 101°]", "Co1": "6 O at 1.91 Å [CoO₆ octahedron, angles 80 to 98°]", "Co2": "6 O (3 at 2.00 and 3 at 2.22 Å) [CoO₆ octahedron, uneven bonds, angles 70 to 104°]", "As": "6 O (3 at 1.84 and 3 at 1.86 Å) [AsO₆ octahedron, angles 84 to 96°]", "O1": "1 As at 1.84 Å, 2 Co at 1.91 and 2.00 Å and 1 Ni at 2.19 Å", "O2": "1 As at 1.86 Å, 2 Co at 1.91 and 2.22 Å and 1 Ni at 1.99 Å"}, "shortest_distances_of_other_pairs_Å": {"Ni–Co": 2.72, "Co–Co": 3.45}, "lowest_mixture_of_other_formulas": [{"formula": "Ni3(AsO4)2", "space_group": "Cmce", "share_of_atoms": 0.433, "formation_energy_eV_per_atom": -1.414, "structure_is_from": "the Materials Project"}, {"formula": "Co3O4", "space_group": "Fd-3m", "share_of_atoms": 0.35, "formation_energy_eV_per_atom": -1.309, "structure_is_from": "the Materials Project"}, {"formula": "Co3(AsO4)2", "space_group": "P2_1/c", "share_of_atoms": 0.217, "formation_energy_eV_per_atom": -1.437, "structure_is_from": "the Materials Project"}], "energy_above_that_mixture_meV_per_atom": 41}, "notes_on_the_results": {"notes": ["Through its 6 O, Ni shares a face with 1 Co, edges with 3 Co, and corners with 3 Co and 6 As. Through its 6 O, Co1 shares a face with 1 Ni, edges with 3 As, and corners with 3 Ni and 6 Co (Co–O–Co 124 to 136°). Through its 6 O, Co2 shares a face with 1 As, edges with 3 Ni, and corners with 6 Co (Co–O–Co 124 to 136°) and 3 As. Through its 6 O, As shares a face with 1 Co, edges with 3 Co, and corners with 6 Ni and 3 Co.", "Occupations of the d shells' natural orbitals, out of 1 for each spin, with U = 2.3 eV on Co and 2.4 eV on Ni: Ni, majority 1.00 × 3, 0.99 × 2 and minority 1.00, 0.99 × 2, 0.14 × 2; Co1, majority 0.99 × 3, 0.34 × 2 and minority 0.99 × 3, 0.32 × 2; Co2, majority 1.00 × 3, 0.99 × 2 and minority 0.99 × 2, 0.12 × 2, 0.05.", "The electrons with a U may settle in several states, and this is the lowest that a search found in this cell."]}, "run_times": {"relaxation_and_ground_state": ["The learned potential PET-OMat, first guess at the structure, which DFT may not use (10 atoms): 7 s on 4 vCPUs (AMD EPYC).", "r²SCAN+U single point (10 atoms, 100 k-points, spin-polarised): 35 s on 4 vCPUs (AMD EPYC).", "r²SCAN+U search for the lowest filling of the orbitals, 3 runs (spin-polarised, light settings): from 24 s (20 atoms, 16 k-points) to 2.9 min (10 atoms, 25 k-points) on 4 vCPUs, summing to 4.8 min.", "r²SCAN+U single point, 20 runs: from 7 s (10 atoms, 100 k-points, light settings) to 95 s (10 atoms, 320 k-points, spin-polarised, light settings) on 4 vCPUs, summing to 12 min.", "r²SCAN+U single point, 9 runs (spin-polarised): from 13 s (10 atoms, 8×8×8 k-mesh) to 61 s (20 atoms, 196 k-points, light settings) on 16 vCPUs, summing to 3.9 min.", "r²SCAN+U relaxation, 2 runs (10 atoms, 100 k-points, spin-polarised): 23 s (5 steps) and 26 s (8 steps) on 4 vCPUs (AMD EPYC).", "r²SCAN+U single point with band energies, 3 runs (20 atoms, 256 k-points, spin-polarised): from 24 s (bands at 15 k-points) to 38 s (bands at 70 k-points) on 16 vCPUs (AMD EPYC), summing to 97 s.", "Together these used 2.7 vCPU-hours."]}}